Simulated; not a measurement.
{"formula": "Ba2PdTaO6", "space_group": "Fm-3m", "property": "optical response and colour of a metal", "method": {"name": "r²SCAN", "program": "dft", "known_error": "In our tests on 21 metals, its reflectance near 633 nm missed the measured one by 4 percentage points in the median, but by 19 to 28 in copper, TiN and AuAl₂, and in an earlier test by 38 in VN."}, "notes": ["The spectrum is that of independent particles, without local fields or spin–orbit coupling. The free electrons' damping isn't calculated, but taken as 0.1 eV. The transitions between bands are smeared by 0.1 eV, and their lifetimes, which would smooth peaks and dips, are left out.", "A reflectance is a flat surface's at normal incidence, and the colour is that of its mirror reflection in daylight. They and ε are means over polarisations. The film is free-standing and has that mean ε, and the sunlight is AM1.5G. The sphere is far smaller than the wavelength, and a value for a range is a mean over photon energy. The dip is the lowest clear local minimum from 390 to 750 nm, and its place is only rough.", "These are the figures of the magnetic order that is given, and can change much with that order. The plasma energy and colour can be far off if the moments are false.", "The lowest plasmon is taken as the first energy at which ε₁ rises through zero with an ε₂ under 2, or under 5 if that zero is sharp. The strongest peak of energy loss can lie far higher.", "The remaining notes are on the crystal's structure and ground state.", "Without a U, r²SCAN can turn an insulating oxide or halide with moments into a metal.", "r²SCAN can give a metal moments that are too large, or that the real one lacks, and can choose the wrong order."], "caution": "The crystal's structure or ground state is in some doubt; see the notes after the results.", "values": {"unscreened_plasma_energy_of_free_electrons_eV": 2.66, "lowest_plasmon_eV": 1.35, "interband_onset_eV": null, "width_of_clear_window_above_plasmon_eV": 0.81, "reflectance_percent": {"450 nm": 18, "550 nm": 16, "633 nm": 11, "650 nm": 11}, "permittivity_at_633_nm": {"ε1": 4.0, "ε2": 0.63}, "dip_in_reflectance": {"wavelength_nm": 420, "reflectance_percent": 13}, "interband_ε2": {"0.5 eV": 18, "0.75 eV": 9.8, "1 eV": 0.5, "1.25 eV": 0.13, "1.5 eV": 0.18, "2 eV": 0.61, "3 eV": 1.4, "5 eV": 3.5}, "colour_CIELAB": {"L*": 46, "a*": -6, "b*": -4, "C*": 7}, "sunlight_absorbed_by_an_opaque_piece_percent": 69, "daylight_through_a_10_nm_film_percent": 83, "absorption_of_a_small_sphere_in_water_um2_per_um3": {"400 to 700 nm": 6.1, "700 to 1350 nm": 20}, "mean_interband_ε2_from_800_to_2500_nm": 4.7}, "structure": {"cell": {"a": 8.193}, "sites": [["Ba", "8c", 0.25, 0.25, 0.25], ["Pd", "4a", 0, 0, 0], ["Ta", "4b", 0.5, 0.5, 0.5], ["O", "24e", 0.258, 0, 0]], "relaxed_in": "r²SCAN", "starting_structure": "a calculated one from the Alexandria database"}, "ground_state": {"method": "r²SCAN", "program": "dft", "energy_above_hull_meV_per_atom": 46, "magnetic_order": "antiferromagnetic", "kind_of_order_is_decided_in_this_method": false}, "notes_on_the_results": {"notes": ["With the transitions between bands, the lowest plasmon lies at 1.35 eV, where the mean ε₁ rises through zero and ε₂, with the free electrons' part, is 0.40.", "Up to 8 eV, the mean ε₂ of the transitions between bands has 5 peaks, of which the lowest in energy and the most prominent are 18 at 0.5 eV, 4.6 at 3.9 eV, 6.5 at 5.2 eV and 7.6 at 6.2 eV. It is already over 1 at 0.3 eV, the lowest energy that is looked at, so no onset is given. But it falls under 1 higher up. Counting only energies below 5 eV, it stays there longest from 0.96 eV, and that stretch ends at 2.16 eV. It stays under 1 from the plasmon up to 2.16 eV, which is a clear window of 0.81 eV.", "Between 0.5 and 5 eV, a small sphere of it in water absorbs with its most prominent peak at 1.12 eV, where its cross-section for each volume is 146 μm² per μm³ and ε is −3.5 + 0.75i. The sphere's plasmon needs ε₁ near −3.5 and a small ε₂.", "The remaining notes are on the crystal's structure and ground state.", "The magnetic order is undecided, since the lowest states are too close to rank with confidence.", "The Pd ions lie on a symmetry axis and, by a rough count from the net moment, may have their d level partly filled, and no run started from a Jahn–Teller distortion that alternates from ion to ion. So r²SCAN could have missed a gap that needs such a distortion, or an order of the orbitals or charges."]}, "run_times": {"this_property": ["r²SCAN single point with independent-particle optics (20 atoms, 432 k-points, 214 bands, k·p interpolation between the k-points, spin-polarised): 2.0 min on 16 vCPUs (AMD EPYC)."]}}